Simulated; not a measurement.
{"series": "Ions by the loss of acac from Co(acac)L (L neutral), in the gas", "what_changes": "the ligand L", "about": "These values are gathered from the members' own records, and the series may have further members that aren't given here. A pair of members is compared in the methods that have both. The methods disagree on it if two put it in opposite orders, each by more than any stated margin, and it's otherwise too close to tell if one is within that margin. Signs are counted likewise. A percentage is null where the mean size is within the margin. Agreement between methods doesn't show that they're right.", "quantities": [{"quantity": "the threshold at 0 K of dissociative attachment, with the electron on what is lost, in eV", "methods_and_checks": ["A threshold is the least energy that an electron has to bring for the parts at rest, with no barrier or resonance calculated, and a negative one means that the step gives out energy. Single points in PySCF, in a triple-zeta basis with diffuse functions (quadruple zeta for CCSD(T)), on ωB97X-D3(BJ) structures, with a shared spin–orbit shift and, unless the value is vertical, zero-point energy. A member may never have been made. Each ion has the lowest form that any start reached. Other isomers weren't searched for, and may lie lower. Thresholds of attachment aren't checked against measurements."], "members": [{"member": "e⁻ + Co(acac)(C4H6) → Co(C4H6) + acac⁻ (L = C4H6, butadiene)", "note": "The methods disagree on the spin of Co(C4H6): the doublet is lower in B2GP-PLYP-D3(BJ), by up to 0.02 eV. The relaxed Co(C4H6) is taken as the quartet in every method. In ωB97M-V, Co(acac)(C4H6) is a mixture of spins (⟨S²⟩ is 2.17, against 2.00 for a pure triplet), and no energy is corrected for that.", "ωB97M-V": 1.73, "PBE0-D3(BJ)": 1.59, "r²SCAN-D4": 1.79, "B2GP-PLYP-D3(BJ)": 1.64}, {"member": "e⁻ + Co(acac)(C2H4) → Co(C2H4) + acac⁻ (L = C2H4, ethylene)", "note": "The methods disagree on the spin of Co(C2H4): the quartet is lower in PBE0-D3(BJ) and B2GP-PLYP-D3(BJ), by up to 0.09 eV. The relaxed Co(C2H4) is taken as the doublet in every method. In the reference determinant of B2GP-PLYP-D3(BJ), Co(acac)(C2H4) is a mixture of spins (⟨S²⟩ is 2.52, against 2.00 for a pure triplet), which makes B2GP-PLYP-D3(BJ) less sure. Its own record has more doubts.", "ωB97M-V": 1.97, "PBE0-D3(BJ)": 1.98, "r²SCAN-D4": 2.06, "B2GP-PLYP-D3(BJ)": 2.11}, {"member": "e⁻ + Co(acac)(CO) → Co(CO) + acac⁻ (L = CO, carbonyl)", "note": "In ωB97M-V, Co(CO) is a mixture of spins (⟨S²⟩ is 0.99, against 0.75 for a pure doublet), and no energy is corrected for that.", "ωB97M-V": 1.8, "PBE0-D3(BJ)": 1.85, "r²SCAN-D4": 1.89, "B2GP-PLYP-D3(BJ)": 2.13}], "agreement": {"margin": 0.05, "all methods": {"on_each_member's_sign": {"agree": 3, "disagree": 0}, "on_each_pair's_order": {"agree": 2, "disagree": 0, "too_close_to_tell": 1}}, "PBE0-D3(BJ) against ωB97M-V": {"on_each_member's_sign": {"agree": 3, "disagree": 0}, "on_each_pair's_order": {"agree": 3, "disagree": 0}, "mean_difference": -0.0267, "mean_absolute_difference_as_percent_of_the_mean_size": 3.6, "mean_absolute_difference_in_changes_between_members_as_percent_of_their_mean_size": 79.2}, "r²SCAN-D4 against ωB97M-V": {"on_each_member's_sign": {"agree": 3, "disagree": 0}, "on_each_pair's_order": {"agree": 3, "disagree": 0}, "mean_difference": 0.08, "mean_absolute_difference_as_percent_of_the_mean_size": 4.4, "mean_absolute_difference_in_changes_between_members_as_percent_of_their_mean_size": 12.5}, "B2GP-PLYP-D3(BJ) against ωB97M-V": {"on_each_member's_sign": {"agree": 3, "disagree": 0}, "on_each_pair's_order": {"agree": 2, "disagree": 0, "too_close_to_tell": 1}, "mean_difference": 0.127, "mean_absolute_difference_as_percent_of_the_mean_size": 10.2, "mean_absolute_difference_in_changes_between_members_as_percent_of_their_mean_size": 175.0}}}, {"quantity": "the threshold at 0 K of dissociative ionisation, in eV", "methods_and_checks": ["A threshold is the least energy that an electron has to bring for the parts at rest, with no barrier or resonance calculated, and a negative one means that the step gives out energy. Single points in PySCF, in a triple-zeta basis with diffuse functions (quadruple zeta for CCSD(T)), on ωB97X-D3(BJ) structures, with a shared spin–orbit shift and, unless the value is vertical, zero-point energy. A member may never have been made. Each ion has the lowest form that any start reached. Other isomers weren't searched for, and may lie lower. The check that follows covers only the members that are marked as within it. On 16 measured thresholds of dissociative ionisation (of halomethanes, three hydrides and three carbonyls), ωB97M-V is off by a mean of 0.25 eV (2.1%), which passes the limit of 3% that was set beforehand, as do its trends."], "members": [{"member": "e⁻ + Co(acac)(C4H6) → Co(C4H6)⁺ + acac + 2 e⁻ (L = C4H6, butadiene)", "note": "In ωB97M-V, Co(acac)(C4H6) is a mixture of spins (⟨S²⟩ is 2.17, against 2.00 for a pure triplet), and no energy is corrected for that.", "ωB97M-V": 10.57, "PBE0-D3(BJ)": 10.67, "r²SCAN-D4": 11.08, "B2GP-PLYP-D3(BJ)": 10.21}, {"member": "e⁻ + Co(acac)(C2H4) → Co(C2H4)⁺ + acac + 2 e⁻ (L = C2H4, ethylene)", "note": "In the reference determinant of B2GP-PLYP-D3(BJ), Co(acac)(C2H4) is a mixture of spins (⟨S²⟩ is 2.52, against 2.00 for a pure triplet), which makes B2GP-PLYP-D3(BJ) less sure.", "ωB97M-V": 10.67, "PBE0-D3(BJ)": 10.76, "r²SCAN-D4": 11.18, "B2GP-PLYP-D3(BJ)": 10.32}, {"member": "e⁻ + Co(acac)(CO) → Co(CO)⁺ + acac + 2 e⁻ (L = CO, carbonyl)", "ωB97M-V": 11.12, "PBE0-D3(BJ)": 11.32, "r²SCAN-D4": 11.88, "B2GP-PLYP-D3(BJ)": 11.59}], "agreement": {"margin": 0.05, "all methods": {"on_each_member's_sign": {"agree": 3, "disagree": 0}, "on_each_pair's_order": {"agree": 3, "disagree": 0}}, "PBE0-D3(BJ) against ωB97M-V": {"on_each_member's_sign": {"agree": 3, "disagree": 0}, "on_each_pair's_order": {"agree": 3, "disagree": 0}, "mean_difference": 0.13, "mean_absolute_difference_as_percent_of_the_mean_size": 1.2, "mean_absolute_difference_in_changes_between_members_as_percent_of_their_mean_size": 20.0}, "r²SCAN-D4 against ωB97M-V": {"on_each_member's_sign": {"agree": 3, "disagree": 0}, "on_each_pair's_order": {"agree": 3, "disagree": 0}, "mean_difference": 0.593, "mean_absolute_difference_as_percent_of_the_mean_size": 5.5, "mean_absolute_difference_in_changes_between_members_as_percent_of_their_mean_size": 45.5}, "B2GP-PLYP-D3(BJ) against ωB97M-V": {"on_each_member's_sign": {"agree": 3, "disagree": 0}, "on_each_pair's_order": {"agree": 3, "disagree": 0}, "mean_difference": -0.08, "mean_absolute_difference_as_percent_of_the_mean_size": 3.6, "mean_absolute_difference_in_changes_between_members_as_percent_of_their_mean_size": 150.9}}}, {"quantity": "the threshold at 0 K of dissociative attachment, with the electron on what remains, in eV", "methods_and_checks": ["A threshold is the least energy that an electron has to bring for the parts at rest, with no barrier or resonance calculated, and a negative one means that the step gives out energy. Single points in PySCF, in a triple-zeta basis with diffuse functions (quadruple zeta for CCSD(T)), on ωB97X-D3(BJ) structures, with a shared spin–orbit shift and, unless the value is vertical, zero-point energy. A member may never have been made. Each ion has the lowest form that any start reached. Other isomers weren't searched for, and may lie lower. Thresholds of attachment aren't checked against measurements."], "members": [{"member": "e⁻ + Co(acac)(C4H6) → Co(C4H6)⁻ + acac (L = C4H6, butadiene)", "note": "The methods disagree on the spin of Co(C4H6)⁻: the quintet is lower in B2GP-PLYP-D3(BJ), by up to 0.07 eV. The relaxed Co(C4H6)⁻ is taken as the triplet in every method. In ωB97M-V, Co(acac)(C4H6) is a mixture of spins (⟨S²⟩ is 2.17, against 2.00 for a pure triplet), and no energy is corrected for that. Its own record has more doubts.", "ωB97M-V": 3.87, "PBE0-D3(BJ)": 3.81, "r²SCAN-D4": 4.03, "B2GP-PLYP-D3(BJ)": 4.0}, {"member": "e⁻ + Co(acac)(C2H4) → Co(C2H4)⁻ + acac (L = C2H4, ethylene)", "note": "The methods disagree on the spin of Co(C2H4)⁻: the singlet is lower in B2GP-PLYP-D3(BJ), by up to 0.16 eV. The relaxed Co(C2H4)⁻ is taken as the triplet in every method. In the reference determinant of B2GP-PLYP-D3(BJ), Co(acac)(C2H4) is a mixture of spins (⟨S²⟩ is 2.52, against 2.00 for a pure triplet), which makes B2GP-PLYP-D3(BJ) less sure. Its own record has more doubts.", "ωB97M-V": 4.3, "PBE0-D3(BJ)": 4.22, "r²SCAN-D4": 4.26, "B2GP-PLYP-D3(BJ)": 4.49}, {"member": "e⁻ + Co(acac)(CO) → Co(CO)⁻ + acac (L = CO, carbonyl)", "note": "In ωB97M-V, Co(CO)⁻ is a mixture of spins (⟨S²⟩ is 2.25, against 2.00 for a pure triplet), and no energy is corrected for that.", "ωB97M-V": 3.9, "PBE0-D3(BJ)": 3.73, "r²SCAN-D4": 3.6, "B2GP-PLYP-D3(BJ)": 4.13}], "agreement": {"margin": 0.05, "all methods": {"on_each_member's_sign": {"agree": 3, "disagree": 0}, "on_each_pair's_order": {"agree": 2, "disagree": 1}}, "PBE0-D3(BJ) against ωB97M-V": {"on_each_member's_sign": {"agree": 3, "disagree": 0}, "on_each_pair's_order": {"agree": 2, "disagree": 0, "too_close_to_tell": 1}, "mean_difference": -0.103, "mean_absolute_difference_as_percent_of_the_mean_size": 2.6, "mean_absolute_difference_in_changes_between_members_as_percent_of_their_mean_size": 25.6}, "r²SCAN-D4 against ωB97M-V": {"on_each_member's_sign": {"agree": 3, "disagree": 0}, "on_each_pair's_order": {"agree": 2, "disagree": 0, "too_close_to_tell": 1}, "mean_difference": -0.06, "mean_absolute_difference_as_percent_of_the_mean_size": 4.1, "mean_absolute_difference_in_changes_between_members_as_percent_of_their_mean_size": 107.0}, "B2GP-PLYP-D3(BJ) against ωB97M-V": {"on_each_member's_sign": {"agree": 3, "disagree": 0}, "on_each_pair's_order": {"agree": 2, "disagree": 0, "too_close_to_tell": 1}, "mean_difference": 0.183, "mean_absolute_difference_as_percent_of_the_mean_size": 4.6, "mean_absolute_difference_in_changes_between_members_as_percent_of_their_mean_size": 23.3}}}]}